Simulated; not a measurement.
{"material": "amorphous B₀.₆Ba₀.₄O₁.₁₁N₀.₁₂ on Si", "family": "amorphous insulators on silicon, germanium and other cubic channels", "design": {"channel": "Si", "host": "B", "guest": "Ba", "share": 0.4, "nitrogen": 0.1}, "what": "one periodic stack of amorphous B₀.₆Ba₀.₄O₁.₁₁N₀.₁₂ and Si(001), with two interfaces", "formula": "Ba23B35N9O78Si88", "method": "A stack is periodic, with two abrupt interfaces on Si(001), and has no native oxide, interlayer, hydrogen or fixed charge. The insulator has just enough extra anions to take the electrons of the faces' cut bonds. The insulator was melted and quenched between the faces by the learned potential PET-MAD, with every mass set to 25 u, under restraints that keep the channel whole, its back bonds free of anions, the anions apart and the film unpolarised. Then r²SCAN relaxed it for up to about eight steps at one k-point, with the channel's inner planes held, and lined up the two sides by the potentials at their atoms. The insulator's edges are medians over 6 cells of the glass alone, which PET-MAD quenched and r²SCAN relaxed. They are from PBE0 with 1/ε∞ of exact exchange, in one snapshot of PET-MAD's zero-point and 300 K vibrations. The channel's edges are HSE06's at r²SCAN's lattice, with the valence edge raised as spin–orbit coupling raises r²SCAN's. The code is our DFT code, but for the channel's lattice and spin–orbit shift and the glass's ε∞, which are VASP's.", "check_against_measurements": {"summary": "This method failed its check, against internal photoemission from one group on 12 channels and photoemission from seven groups on silicon. Between channels, a change in the insulator's conduction edge over the channel's valence edge was 0.68 eV off (root mean square), where 0.5 was allowed and predicting no change gives 0.70. A change of insulator was 0.69 eV off for electrons, against 0.64, and 0.87 for holes, against 0.92. Without silica, both were about twice as far off as predicting no change. Against internal photoemission, the conduction edges of insulators other than silica lay 0.5 eV too low on silicon, on average, and 0.5 eV too high on germanium. Barriers for holes were 0.7 eV too high on average, and Al₂O₃'s and HfO₂'s on silicon 0.9 to 2.3 eV too high. Nine of the alloy channels weren't compared, SiGe among them. The channel's gap, which the barrier for electrons subtracts, is unchecked, as are the density, the permittivity and the bonds.", "properties": {}}, "caveats": ["The potential feels no long-range field, and it sets where the ions near the interface end up, and so the interface's dipole. Melting eight pairs again in r²SCAN moved their mean barriers by up to 0.7 eV, and the standard errors leave that out.", "A stack has a gap if r²SCAN gives it over 0.3 eV at its one k-point. The others are averaged in, and the mean is unsound if they are the majority.", "By our own rule, a cell is partly crystallised if its cations' strongest Bragg peak is over half a perfect crystal's. Glassy ones have 0.15 to 0.4 of it, and some lie between.", "The hybrid's gaps of these glasses can miss those of real films by about 2 eV either way. Silica's is 9.9 eV against a measured 8.9 (Afanas'ev and Stesmans, 2000)."], "this_stack": {"electron_barrier_ev": 1.553, "hole_barrier_ev": 3.843, "r2scan_gap_at_one_k_point_ev": 1.155}, "mean_of_all_stacks": {"electron_barrier_ev": 1.797, "hole_barrier_ev": 3.6, "percent_with_a_gap": 90.0}, "partly_crystallised": false, "strongest_bragg_peak_of_the_cations": 0.129, "mean_atom_of_the_channel_faces": {"bonds_to_insulator_anions": 2.0, "bonds_to_insulator_cations": 0.062, "bonds_along_the_face": 0.0, "share_with_under_four_bonds": 0.0}, "largest_force_left_ev_angstrom": 0.406, "quench_ps": 14.4, "structure_from_learned_potential": {"lattice_angstrom": [[10.88, 0.0, 0.0], [0.0, 10.88, 0.0], [0.0, 0.0, 37.77]], "sites_fractional": [["Si", 0.9999, 0.0361, 0.3599], ["Si", 0.2273, 0.221, 0.3601], ["Si", 0.9807, 0.4743, 0.358], ["Si", 0.2474, 0.759, 0.3641], ["Si", 0.4646, 0.9625, 0.3642], ["Si", 0.7803, 0.2646, 0.3569], ["Si", 0.5219, 0.5243, 0.3638], ["Si", 0.7353, 0.7253, 0.3585], ["Si", 0.1288, 0.3703, 0.3239], ["Si", 0.3713, 0.1126, 0.3259], ["Si", 0.1142, 0.877, 0.3277], ["Si", 0.3706, 0.6249, 0.3272], ["Si", 0.6219, 0.3743, 0.3271], ["Si", 0.8759, 0.1304, 0.3183], ["Si", 0.6213, 0.8742, 0.3269], ["Si", 0.873, 0.6174, 0.3226], ["Si", 0.0047, 0.2544, 0.2858], ["Si", 0.2435, 0.9948, 0.2889], ["Si", 0.9984, 0.7501, 0.2891], ["Si", 0.2521, 0.5004, 0.2891], ["Si", 0.4975, 0.246, 0.2904], ["Si", 0.7446, 0.9966, 0.2885], ["Si", 0.4979, 0.7483, 0.2895], ["Si", 0.7453, 0.4941, 0.2878], ["Si", 0.125, 0.125, 0.252], ["Si", 0.375, 0.375, 0.252], ["Si", 0.125, 0.625, 0.252], ["Si", 0.375, 0.875, 0.252], ["Si", 0.625, 0.125, 0.252], ["Si", 0.875, 0.375, 0.252], ["Si", 0.625, 0.625, 0.252], ["Si", 0.875, 0.875, 0.252], ["Si", 0.0, 0.0, 0.216], ["Si", 0.25, 0.25, 0.216], ["Si", 0.0, 0.5, 0.216], ["Si", 0.25, 0.75, 0.216], ["Si", 0.5, 0.0, 0.216], ["Si", 0.75, 0.25, 0.216], ["Si", 0.5, 0.5, 0.216], ["Si", 0.75, 0.75, 0.216], ["Si", 0.125, 0.375, 0.18], ["Si", 0.375, 0.125, 0.18], ["Si", 0.125, 0.875, 0.18], ["Si", 0.375, 0.625, 0.18], ["Si", 0.625, 0.375, 0.18], ["Si", 0.875, 0.125, 0.18], ["Si", 0.625, 0.875, 0.18], ["Si", 0.875, 0.625, 0.18], ["Si", 0.0, 0.25, 0.144], ["Si", 0.25, 0.0, 0.144], ["Si", 0.0, 0.75, 0.144], ["Si", 0.25, 0.5, 0.144], ["Si", 0.5, 0.25, 0.144], ["Si", 0.75, 0.0, 0.144], ["Si", 0.5, 0.75, 0.144], ["Si", 0.75, 0.5, 0.144], ["Si", 0.125, 0.125, 0.108], ["Si", 0.375, 0.375, 0.108], ["Si", 0.125, 0.625, 0.108], ["Si", 0.375, 0.875, 0.108], ["Si", 0.625, 0.125, 0.108], ["Si", 0.875, 0.375, 0.108], ["Si", 0.625, 0.625, 0.108], ["Si", 0.875, 0.875, 0.108], ["Si", 0.9994, 0.999, 0.0735], ["Si", 0.2516, 0.2502, 0.0737], ["Si", 0.9988, 0.5049, 0.0725], ["Si", 0.2469, 0.7557, 0.071], ["Si", 0.4977, 0.0016, 0.0692], ["Si", 0.7439, 0.2515, 0.0719], ["Si", 0.5068, 0.5, 0.0707], ["Si", 0.75, 0.7459, 0.0696], ["Si", 0.1287, 0.3788, 0.0402], ["Si", 0.3647, 0.133, 0.0335], ["Si", 0.1198, 0.8845, 0.0339], ["Si", 0.3824, 0.6346, 0.0375], ["Si", 0.6305, 0.374, 0.0315], ["Si", 0.8701, 0.1207, 0.0398], ["Si", 0.627, 0.8748, 0.0333], ["Si", 0.8765, 0.6153, 0.0321], ["Si", 0.9917, 0.2559, 0.0083], ["Si", 0.1949, 0.0554, 0.9992], ["Si", 0.975, 0.7733, 0.9994], ["Si", 0.2678, 0.4936, 0.0056], ["Si", 0.4701, 0.2787, 0.9973], ["Si", 0.7697, 0.9886, 0.9991], ["Si", 0.485, 0.7675, 0.9966], ["Si", 0.7987, 0.4512, 0.994], ["O", 0.087, 0.7835, 0.7986], ["O", 0.4865, 0.2875, 0.6737], ["Ba", 0.5529, 0.8132, 0.7904], ["Ba", 0.5264, 0.6201, 0.4572], ["O", 0.4744, 0.2862, 0.7669], ["B", 0.8177, 0.1, 0.4126], ["O", 0.8965, 0.9001, 0.9156], ["B", 0.2252, 0.5918, 0.8732], ["O", 0.3251, 0.8371, 0.7218], ["O", 0.0346, 0.5242, 0.3961], ["B", 0.6346, 0.6771, 0.6873], ["O", 0.1784, 0.2985, 0.5094], ["B", 0.1491, 0.9219, 0.5998], ["O", 0.9714, 0.6895, 0.4312], ["O", 0.531, 0.6112, 0.6809], ["O", 0.6253, 0.6325, 0.3719], ["O", 0.1736, 0.9844, 0.8017], ["B", 0.2907, 0.3565, 0.5051], ["O", 0.3678, 0.391, 0.9875], ["O", 0.1288, 0.7196, 0.7124], ["O", 0.5174, 0.971, 0.6207], ["O", 0.1999, 0.5584, 0.9731], ["O", 0.0125, 0.7607, 0.9553], ["O", 0.3414, 0.3698, 0.4719], ["B", 0.7619, 0.9378, 0.8379], ["Ba", 0.1759, 0.5793, 0.7812], ["B", 0.0181, 0.3983, 0.7168], ["B", 0.842, 0.7203, 0.5692], ["B", 0.6487, 0.098, 0.7477], ["B", 0.7274, 0.5282, 0.8124], ["O", 0.6566, 0.9673, 0.8487], ["Ba", 0.9566, 0.7221, 0.6609], ["Ba", 0.787, 0.8949, 0.4818], ["Ba", 0.3278, 0.4803, 0.6836], ["O", 0.4809, 0.383, 0.8621], ["Ba", 0.6783, 0.4341, 0.7329], ["O", 0.5068, 0.7006, 0.959], ["B", 0.613, 0.8964, 0.629], ["B", 0.0699, 0.421, 0.8569], ["Ba", 0.0858, 0.193, 0.5627], ["N", 0.5114, 0.0125, 0.405], ["N", 0.8697, 0.8791, 0.9828], ["N", 0.3065, 0.1778, 0.7362], ["O", 0.4516, 0.7704, 0.8589], ["O", 0.0832, 0.1247, 0.7197], ["Ba", 0.5032, 0.4825, 0.9245], ["Ba", 0.8188, 0.1951, 0.9227], ["O", 0.2279, 0.9433, 0.5758], ["O", 0.5979, 0.16, 0.9039], ["O", 0.814, 0.7634, 0.3934], ["B", 0.1812, 0.8622, 0.8047], ["Ba", 0.9428, 0.9796, 0.7679], ["O", 0.734, 0.5118, 0.9587], ["B", 0.7669, 0.5418, 0.9232], ["Ba", 0.871, 0.1443, 0.6759], ["B", 0.5241, 0.9371, 0.4321], ["O", 0.8643, 0.8986, 0.8282], ["O", 0.124, 0.4289, 0.7271], ["O", 0.1119, 0.13, 0.3723], ["O", 0.8369, 0.9001, 0.7021], ["B", 0.4329, 0.5146, 0.5446], ["O", 0.6958, 0.4162, 0.7984], ["B", 0.9202, 0.8553, 0.9471], ["B", 0.5922, 0.2908, 0.6601], ["N", 0.3511, 0.4172, 0.8062], ["B", 0.7268, 0.8786, 0.6879], ["O", 0.7718, 0.6561, 0.9121], ["O", 0.7601, 0.6824, 0.45], ["O", 0.0061, 0.3091, 0.6211], ["O", 0.6947, 0.636, 0.7968], ["Ba", 0.1297, 0.3738, 0.934], ["B", 0.3788, 0.9816, 0.9629], ["Ba", 0.4251, 0.0135, 0.6814], ["O", 0.9098, 0.0313, 0.395], ["O", 0.8675, 0.6493, 0.5947], ["O", 0.6911, 0.0263, 0.774], ["O", 0.0666, 0.9054, 0.6227], ["O", 0.0969, 0.5031, 0.647], ["N", 0.4695, 0.0279, 0.9424], ["B", 0.1939, 0.1507, 0.727], ["O", 0.4897, 0.4754, 0.4028], ["B", 0.4152, 0.4053, 0.8356], ["B", 0.2919, 0.2216, 0.6219], ["N", 0.1706, 0.7064, 0.3984], ["Ba", 0.6526, 0.5532, 0.619], ["B", 0.5271, 0.1395, 0.9326], ["O", 0.0913, 0.161, 0.9859], ["B", 0.0511, 0.4066, 0.6339], ["O", 0.406, 0.4833, 0.7463], ["O", 0.7093, 0.172, 0.725], ["O", 0.8431, 0.3118, 0.8535], ["Ba", 0.6392, 0.2139, 0.8289], ["B", 0.8457, 0.7035, 0.4253], ["B", 0.4292, 0.1855, 0.7482], ["O", 0.1379, 0.3216, 0.8706], ["O", 0.5123, 0.0913, 0.7432], ["O", 0.2834, 0.2712, 0.3966], ["O", 0.9319, 0.1896, 0.8071], ["O", 0.3847, 0.8793, 0.9865], ["O", 0.4804, 0.6115, 0.5289], ["O", 0.7453, 0.186, 0.3928], ["O", 0.2357, 0.722, 0.8679], ["B", 0.7477, 0.0792, 0.545], ["B", 0.8434, 0.4394, 0.8687], ["O", 0.2515, 0.0165, 0.9603], ["Ba", 0.481, 0.8662, 0.5628], ["N", 0.3036, 0.2977, 0.5951], ["O", 0.8013, 0.5316, 0.8436], ["O", 0.0166, 0.3877, 0.8212], ["O", 0.4424, 0.4834, 0.583], ["B", 0.0632, 0.6489, 0.4076], ["N", 0.3544, 0.4093, 0.5359], ["Ba", 0.4936, 0.2558, 0.4257], ["O", 0.6977, 0.305, 0.6469], ["O", 0.7967, 0.0869, 0.4467], ["O", 0.6957, 0.9403, 0.6562], ["O", 0.5131, 0.2464, 0.9565], ["O", 0.5386, 0.8693, 0.4592], ["O", 0.6488, 0.0267, 0.5358], ["O", 0.2786, 0.5408, 0.9013], ["O", 0.9701, 0.4648, 0.8808], ["O", 0.7477, 0.6279, 0.6798], ["B", 0.3601, 0.3845, 0.5733], ["O", 0.7179, 0.0601, 0.9659], ["O", 0.2642, 0.1453, 0.6455], ["O", 0.6318, 0.8008, 0.7008], ["Ba", 0.9483, 0.712, 0.8642], ["O", 0.3618, 0.8558, 0.3734], ["O", 0.8814, 0.3677, 0.3708], ["O", 0.631, 0.7876, 0.6124], ["B", 0.9277, 0.2936, 0.8254], ["B", 0.2253, 0.7823, 0.7171], ["Ba", 0.6331, 0.8661, 0.9153], ["Ba", 0.1304, 0.3426, 0.4417], ["Ba", 0.2506, 0.7522, 0.9386], ["O", 0.7671, 0.4367, 0.9015], ["O", 0.8145, 0.7865, 0.5432], ["O", 0.3027, 0.8083, 0.8132], ["O", 0.9115, 0.3708, 0.7067], ["B", 0.4099, 0.4007, 0.7721], ["N", 0.9058, 0.3453, 0.9805], ["B", 0.3378, 0.7694, 0.8474], ["O", 0.8522, 0.1245, 0.5509], ["O", 0.1448, 0.538, 0.8499], ["Ba", 0.1852, 0.2059, 0.8135]]}, "structure_after_r2scan": {"lattice_angstrom": [[10.88, 0.0, 0.0], [0.0, 10.88, 0.0], [0.0, 0.0, 37.77]], "sites_fractional": [["Si", 0.9984, 0.0373, 0.3607], ["Si", 0.2289, 0.2163, 0.3609], ["Si", 0.9764, 0.4797, 0.3562], ["Si", 0.2515, 0.7591, 0.3644], ["Si", 0.4682, 0.9605, 0.364], ["Si", 0.7819, 0.2688, 0.3552], ["Si", 0.5183, 0.5236, 0.3606], ["Si", 0.732, 0.7214, 0.3569], ["Si", 0.1305, 0.3713, 0.3255], ["Si", 0.3716, 0.1103, 0.3261], ["Si", 0.1126, 0.8758, 0.3293], ["Si", 0.3691, 0.6275, 0.326], ["Si", 0.6211, 0.3734, 0.3257], ["Si", 0.8776, 0.1307, 0.3182], ["Si", 0.6221, 0.8742, 0.3264], ["Si", 0.8701, 0.6185, 0.3205], ["Si", 0.0068, 0.2557, 0.2861], ["Si", 0.2416, 0.993, 0.2892], ["Si", 0.9998, 0.7517, 0.2888], ["Si", 0.2515, 0.4998, 0.2889], ["Si", 0.4958, 0.2442, 0.2899], ["Si", 0.7456, 0.9973, 0.2882], ["Si", 0.4983, 0.7487, 0.2888], ["Si", 0.7441, 0.4929, 0.2867], ["Si", 0.125, 0.125, 0.252], ["Si", 0.375, 0.375, 0.252], ["Si", 0.125, 0.625, 0.252], ["Si", 0.375, 0.875, 0.252], ["Si", 0.625, 0.125, 0.252], ["Si", 0.875, 0.375, 0.252], ["Si", 0.625, 0.625, 0.252], ["Si", 0.875, 0.875, 0.252], ["Si", 0.0, 0.0, 0.216], ["Si", 0.25, 0.25, 0.216], ["Si", 0.0, 0.5, 0.216], ["Si", 0.25, 0.75, 0.216], ["Si", 0.5, 0.0, 0.216], ["Si", 0.75, 0.25, 0.216], ["Si", 0.5, 0.5, 0.216], ["Si", 0.75, 0.75, 0.216], ["Si", 0.125, 0.375, 0.18], ["Si", 0.375, 0.125, 0.18], ["Si", 0.125, 0.875, 0.18], ["Si", 0.375, 0.625, 0.18], ["Si", 0.625, 0.375, 0.18], ["Si", 0.875, 0.125, 0.18], ["Si", 0.625, 0.875, 0.18], ["Si", 0.875, 0.625, 0.18], ["Si", 0.0, 0.25, 0.144], ["Si", 0.25, 0.0, 0.144], ["Si", 0.0, 0.75, 0.144], ["Si", 0.25, 0.5, 0.144], ["Si", 0.5, 0.25, 0.144], ["Si", 0.75, 0.0, 0.144], ["Si", 0.5, 0.75, 0.144], ["Si", 0.75, 0.5, 0.144], ["Si", 0.125, 0.125, 0.108], ["Si", 0.375, 0.375, 0.108], ["Si", 0.125, 0.625, 0.108], ["Si", 0.375, 0.875, 0.108], ["Si", 0.625, 0.125, 0.108], ["Si", 0.875, 0.375, 0.108], ["Si", 0.625, 0.625, 0.108], ["Si", 0.875, 0.875, 0.108], ["Si", 0.9998, 0.9984, 0.0738], ["Si", 0.2516, 0.2506, 0.0736], ["Si", 0.9993, 0.5044, 0.0725], ["Si", 0.2481, 0.7556, 0.0713], ["Si", 0.498, 0.9998, 0.0692], ["Si", 0.7444, 0.2508, 0.0724], ["Si", 0.5073, 0.4992, 0.0711], ["Si", 0.75, 0.7458, 0.0696], ["Si", 0.1301, 0.3802, 0.0398], ["Si", 0.3648, 0.1306, 0.0337], ["Si", 0.1207, 0.884, 0.0342], ["Si", 0.3837, 0.6339, 0.038], ["Si", 0.6304, 0.3729, 0.032], ["Si", 0.8714, 0.1209, 0.0403], ["Si", 0.6278, 0.8743, 0.0325], ["Si", 0.8766, 0.6149, 0.032], ["Si", 0.9926, 0.256, 0.0091], ["Si", 0.1944, 0.0543, 0.9993], ["Si", 0.9774, 0.7727, 0.0004], ["Si", 0.2713, 0.4943, 0.0055], ["Si", 0.4708, 0.2765, 0.9983], ["Si", 0.7744, 0.9893, 0.9997], ["Si", 0.4835, 0.764, 0.9965], ["Si", 0.7966, 0.4511, 0.995], ["O", 0.0485, 0.7608, 0.7868], ["O", 0.4892, 0.274, 0.6755], ["Ba", 0.5367, 0.777, 0.7815], ["Ba", 0.5324, 0.6269, 0.4495], ["O", 0.4562, 0.264, 0.7664], ["B", 0.8111, 0.1012, 0.4115], ["O", 0.9079, 0.899, 0.9158], ["B", 0.2106, 0.5831, 0.8712], ["O", 0.3425, 0.8412, 0.7188], ["O", 0.0213, 0.5434, 0.3936], ["B", 0.6523, 0.6504, 0.6884], ["O", 0.2209, 0.3286, 0.5018], ["B", 0.1571, 0.9491, 0.6047], ["O", 0.9761, 0.7091, 0.4304], ["O", 0.5547, 0.5725, 0.685], ["O", 0.6224, 0.63, 0.3719], ["O", 0.1309, 0.9556, 0.804], ["B", 0.3302, 0.392, 0.5004], ["O", 0.3697, 0.389, 0.9877], ["O", 0.1854, 0.6755, 0.7083], ["O", 0.5019, 0.9468, 0.6183], ["O", 0.2092, 0.5592, 0.9717], ["O", 0.0201, 0.7605, 0.9564], ["O", 0.3874, 0.4168, 0.4689], ["B", 0.7199, 0.9086, 0.8386], ["Ba", 0.1464, 0.5475, 0.78], ["B", 0.9994, 0.374, 0.7134], ["B", 0.8592, 0.7363, 0.571], ["B", 0.6248, 0.0772, 0.7462], ["B", 0.7096, 0.5068, 0.8102], ["O", 0.6216, 0.944, 0.8524], ["Ba", 0.979, 0.7167, 0.6652], ["Ba", 0.8187, 0.892, 0.4765], ["Ba", 0.3224, 0.4619, 0.6851], ["O", 0.4424, 0.3531, 0.8657], ["Ba", 0.6604, 0.4087, 0.7366], ["O", 0.5051, 0.6999, 0.9581], ["B", 0.5997, 0.8815, 0.6305], ["B", 0.0498, 0.4104, 0.8578], ["Ba", 0.1169, 0.2218, 0.5533], ["N", 0.5218, 0.0099, 0.4042], ["N", 0.8734, 0.8783, 0.9828], ["N", 0.285, 0.1598, 0.7366], ["O", 0.4296, 0.7336, 0.842], ["O", 0.0618, 0.1066, 0.7197], ["Ba", 0.4941, 0.4753, 0.9247], ["Ba", 0.8203, 0.2045, 0.924], ["O", 0.1942, 0.0004, 0.5768], ["O", 0.6006, 0.1548, 0.9054], ["O", 0.8138, 0.7582, 0.3917], ["B", 0.141, 0.8343, 0.7981], ["Ba", 0.906, 0.9717, 0.7689], ["O", 0.7295, 0.5066, 0.959], ["B", 0.7606, 0.5405, 0.9239], ["Ba", 0.8512, 0.1243, 0.6759], ["B", 0.5471, 0.9434, 0.4324], ["O", 0.82, 0.8695, 0.8265], ["O", 0.1054, 0.4052, 0.7232], ["O", 0.1118, 0.1284, 0.3729], ["O", 0.8313, 0.8877, 0.6989], ["B", 0.4641, 0.5452, 0.5418], ["O", 0.6677, 0.3909, 0.8023], ["B", 0.9293, 0.8551, 0.9477], ["B", 0.588, 0.2801, 0.6582], ["N", 0.3241, 0.3807, 0.8073], ["B", 0.7166, 0.8609, 0.6883], ["O", 0.7786, 0.6549, 0.914], ["O", 0.7686, 0.6752, 0.4488], ["O", 0.0061, 0.335, 0.608], ["O", 0.6873, 0.601, 0.7872], ["Ba", 0.1283, 0.3731, 0.9364], ["B", 0.3776, 0.9786, 0.9636], ["Ba", 0.3929, 0.0255, 0.6735], ["O", 0.9078, 0.0325, 0.3962], ["O", 0.893, 0.6708, 0.5971], ["O", 0.6531, 0.0042, 0.7739], ["O", 0.1201, 0.8982, 0.6328], ["O", 0.0984, 0.5007, 0.6463], ["N", 0.4712, 0.0242, 0.9439], ["B", 0.1721, 0.1338, 0.7278], ["O", 0.4774, 0.4727, 0.3988], ["B", 0.3818, 0.3738, 0.838], ["B", 0.2941, 0.2674, 0.6194], ["N", 0.1808, 0.7039, 0.4002], ["Ba", 0.6822, 0.5439, 0.618], ["B", 0.5286, 0.1355, 0.9343], ["O", 0.0908, 0.1603, 0.9862], ["B", 0.0524, 0.418, 0.6269], ["O", 0.3824, 0.4627, 0.7493], ["O", 0.7024, 0.1459, 0.7264], ["O", 0.8212, 0.3074, 0.8545], ["Ba", 0.6159, 0.1935, 0.8348], ["B", 0.8493, 0.7029, 0.4235], ["B", 0.4102, 0.1673, 0.7464], ["O", 0.1122, 0.3112, 0.8735], ["O", 0.4937, 0.079, 0.7364], ["O", 0.2916, 0.26, 0.3975], ["O", 0.9064, 0.174, 0.8104], ["O", 0.381, 0.8746, 0.9866], ["O", 0.5134, 0.6399, 0.5255], ["O", 0.7459, 0.1912, 0.3914], ["O", 0.2198, 0.7119, 0.8629], ["B", 0.7874, 0.0884, 0.5399], ["B", 0.8223, 0.4374, 0.8678], ["O", 0.2513, 0.0151, 0.9602], ["Ba", 0.537, 0.86, 0.5553], ["N", 0.3258, 0.3391, 0.5933], ["O", 0.7813, 0.526, 0.8412], ["O", 0.9988, 0.3705, 0.8218], ["O", 0.4694, 0.5183, 0.5804], ["B", 0.0638, 0.6608, 0.4066], ["N", 0.3846, 0.4416, 0.5331], ["Ba", 0.5141, 0.2555, 0.4217], ["O", 0.6877, 0.2905, 0.6417], ["O", 0.7771, 0.085, 0.4447], ["O", 0.6633, 0.9323, 0.6607], ["O", 0.5155, 0.2431, 0.9576], ["O", 0.5685, 0.88, 0.4602], ["O", 0.6849, 0.0384, 0.5338], ["O", 0.2667, 0.539, 0.8996], ["O", 0.9495, 0.4624, 0.8796], ["O", 0.7675, 0.6174, 0.6773], ["B", 0.3851, 0.4208, 0.5707], ["O", 0.7244, 0.0604, 0.9658], ["O", 0.2522, 0.2011, 0.644], ["O", 0.6381, 0.7711, 0.7024], ["Ba", 0.9391, 0.7073, 0.8641], ["O", 0.3665, 0.8542, 0.3744], ["O", 0.8789, 0.3737, 0.3701], ["O", 0.6406, 0.779, 0.6139], ["B", 0.9053, 0.2818, 0.8272], ["B", 0.263, 0.7601, 0.7141], ["Ba", 0.6526, 0.8706, 0.9233], ["Ba", 0.1747, 0.3993, 0.4355], ["Ba", 0.2518, 0.752, 0.9359], ["O", 0.7464, 0.4401, 0.9006], ["O", 0.8208, 0.7967, 0.5448], ["O", 0.2609, 0.7754, 0.8033], ["O", 0.8918, 0.3467, 0.7041], ["B", 0.3867, 0.3744, 0.7737], ["N", 0.9052, 0.3462, 0.9816], ["B", 0.3116, 0.7433, 0.8365], ["O", 0.8938, 0.1311, 0.5437], ["O", 0.1286, 0.5236, 0.8494], ["Ba", 0.1575, 0.1745, 0.8202]]}, "definitions": "The barrier for holes is the channel's valence edge less the insulator's, and that for electrons is the insulator's conduction edge less the channel's. By our own rule, the glass's valence edge passes over one filled level for every 20 anions, which in oxides usually puts it 0.2 to 0.7 eV under the highest, and with nitrogen can put it further. Its conduction edge passes over up to as many empty levels that are spread over fewer than ten atoms.", "run_times": ["r²SCAN and HSE06 on the channel's crystal in our DFT code (8 atoms): 26 s on 16 vCPUs (Intel Xeon).", "melt, quench and vibrations of the glass with PET-MAD, 6 runs (112 atoms): 2,874 to 3,070 s each on 4 vCPUs (AMD EPYC).", "r²SCAN relaxation of the glass in our DFT code, 6 runs (112 atoms): 888 to 1,437 s each on 16 vCPUs (Intel Xeon).", "levels of the glass in our DFT code, once with HSE06 and twice with dielectric-dependent PBE0, 6 runs (112 atoms): 399 to 1,462 s each on 16 vCPUs (Intel Xeon).", "melt and quench of the insulator on the channel with PET-MAD, 10 runs (233 atoms): 581 to 1,545 s each on 16 vCPUs (AMD EPYC, Intel Xeon).", "r²SCAN relaxation of the stack in our DFT code, 10 runs (233 atoms): 150 to 557 s each on 16 vCPUs (AMD EPYC, Intel Xeon)."]}